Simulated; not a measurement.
{"material": "amorphous Al₄₆Si₂₉B₁₄Ca₁₁ oxide", "family": "silicate glasses and oxynitrides", "design": {"base": "Al", "second": "Si", "second_percent": 29, "third": "B", "third_percent": 14, "fourth": "Ca", "fourth_percent": 11, "nitrogen": 0}, "nominal_atomic_percent": {"Al": 17.76, "B": 5.41, "Ca": 4.25, "O": 61.39, "Si": 11.2}, "method": "One cell of this glass, which learned potentials quenched from the melt and DFT then relaxed. One cell's values scatter about the glass's. Springs kept the hot anions from pairing. So fast a quench leaves more disorder than a real glass has, and the composition may really crystallise or unmix. VASP then calculated the cells in r²SCAN+rVV10 at one k-point, without spin. A cell counts as relaxed if no force is over 0.15 eV/Å. A learned potential proposes how the ions follow a strain or a field, and directions in which it slides are pinned. That can leave one cell's modulus a fifth too high. The moduli are Voigt's averages, an upper bound. Neighbours are counted within 1.32 times the cation's usual distance to its three nearest anions, and their means are over the cations. The mean bond length averages each kind of bond's median. The formation energy is from the elements' crystals and molecules, whose runs had their own cutoff and k-meshes, with no correction. The electrons' responses are plain r²SCAN's. The spectrum is of independent electrons on a finer mesh, with the empty bands raised by HSE06's shift. Tauc's line is fitted where α is 30,000 to 200,000 per cm, and no gap is given where it ends well below the cells' lowest transitions. The index is at 633 nm, from ε∞ in a finite field, with that spectrum's dispersion.", "check_against_measurements": {"summary": "Against measurements on dense films and bulk glasses of oxides and oxynitrides, this method's mean error, and its root-mean-square error in a change, were: density 1% low and 5% (45 cases); Young's modulus 18% low and 21% (29 cases); index 1% high and 3% (34 cases); dielectric constant κ 3% low and 37% (76 cases); Tauc gap 13% low and 23% (31 cases, and 1 with no value). Over amorphous materials of all sorts, they were 1% high and 2% for 50 bond lengths, and 1% high and 13% for 53 coordination numbers. No formation energy or thermal conductivity was compared.", "properties": {"density": {"bar": "met", "least_change_taken_as_resolved": "12%"}, "Young's modulus": {"bar": "missed, with an error in a change of 21% (23% among films), against a bar of 11% and 64% for predicting no change", "least_change_taken_as_resolved": "26%"}, "refractive index": {"bar": "missed, with an error in a change of 4.1% among films, against a bar of 3.5% and 19% for predicting no change", "least_change_taken_as_resolved": "7%"}, "dielectric constant κ": {"bar": "missed, with an error in a change of 37% (45% among films), against a bar of 15% and 90% for predicting no change", "least_change_taken_as_resolved": "45%"}, "Tauc gap": {"bar": "missed, with an error in a change of 23%, against a bar of 9% and 39% for predicting no change", "least_change_taken_as_resolved": "26%"}, "mean bond length": {"bar": "missed, with an error in a change of 2.7% among films, against a bar of 2% and 22% for predicting no change", "least_change_taken_as_resolved": "4%"}, "mean coordination number": {"bar": "missed, with an error in a change of 13% (15% among films), against a bar of 10% and 69% for predicting no change", "least_change_taken_as_resolved": "17%"}}}, "caution": "Some of these results are doubtful; see the notes after them.", "atoms_in_the_cell": {"Al": 17, "B": 5, "Ca": 4, "O": 59, "Si": 11}, "density_g_per_cm3": 2.554, "youngs_modulus_gpa": 72.293, "mean_coordination": 4.189, "mean_bond_length_angstrom": 1.788, "formation_energy_ev_per_atom": -3.056, "bulk_modulus_gpa": 45.953, "shear_modulus_gpa": 29.202, "failures": [], "structure_from_the_learned_potential": {"cubic_cell_side_angstrom": 10.836, "positions_angstrom": {"Al": [[4.694, 10.035, 10.218], [7.661, 6.905, 1.829], [4.771, 7.223, 0.638], [8.858, 4.788, 2.929], [6.536, 1.306, 5.726], [10.665, 1.078, 0.791], [6.158, 6.326, 6.652], [7.76, 4.236, 5.768], [9.684, 9.057, 4.927], [9.368, 1.917, 9.129], [6.282, 3.069, 3.205], [0.326, 7.057, 9.142], [7.798, 0.076, 3.83], [7.516, 9.143, 6.476], [5.747, 4.43, 8.683], [2.444, 9.106, 8.035], [3.201, 6.117, 9.262]], "B": [[2.072, 3.257, 6.738], [7.696, 6.985, 4.342], [5.338, 7.944, 3.303], [5.939, 0.206, 7.933], [6.96, 0.675, 9.865]], "Ca": [[4.212, 10.514, 2.996], [0.923, 0.518, 3.762], [0.623, 5.599, 4.808], [7.446, 8.24, 9.394]], "O": [[3.076, 10.201, 9.363], [6.509, 1.414, 3.83], [10.626, 5.799, 8.092], [5.256, 8.44, 10.331], [2.025, 3.775, 3.631], [2.411, 4.584, 9.32], [8.14, 8.206, 4.916], [3.559, 8.941, 6.722], [6.897, 10.083, 7.906], [7.176, 6.022, 5.2], [6.964, 7.695, 7.311], [2.141, 2.493, 7.849], [7.111, 10.479, 5.38], [6.591, 4.715, 7.165], [9.772, 3.186, 8.042], [4.527, 6.516, 6.111], [4.866, 8.556, 4.458], [3.049, 1.371, 3.932], [0.963, 9.741, 7.446], [4.581, 3.172, 8.862], [6.566, 7.351, 3.25], [4.593, 8.069, 2.186], [7.177, 10.095, 2.438], [0.986, 4.08, 6.494], [2.097, 7.45, 8.694], [3.894, 0.009, 0.733], [9.544, 10.617, 4.125], [0.578, 2.076, 2.154], [3.169, 6.513, 0.294], [7.613, 2.534, 6.079], [0.538, 6.682, 10.823], [8.307, 5.206, 1.29], [7.699, 3.91, 3.847], [6.161, 6.157, 0.916], [4.881, 5.986, 8.912], [10.064, 2.286, 10.643], [8.181, 8.273, 0.873], [6.989, 4.442, 9.902], [9.362, 9.393, 6.662], [7.286, 10.442, 10.687], [9.832, 0.28, 8.651], [1.19, 0.046, 0.399], [10.056, 8.444, 8.986], [9.481, 4.801, 5.958], [1.555, 6.949, 2.433], [7.625, 1.686, 9.416], [3.106, 3.242, 5.857], [1.541, 4.578, 1.237], [5.601, 0.462, 9.349], [2.513, 7.351, 4.763], [0.154, 8.073, 4.347], [4.723, 3.487, 3.824], [8.673, 6.51, 3.345], [2.686, 1.997, 10.278], [2.109, 9.559, 3.238], [10.511, 4.391, 3.072], [6.334, 3.435, 1.498], [9.501, 10.704, 1.333], [5.371, 0.906, 6.968]], "Si": [[10.353, 4.432, 7.302], [6.891, 4.633, 0.612], [2.585, 0.437, 10.629], [3.009, 3.094, 9.109], [1.612, 8.104, 3.6], [3.303, 2.926, 4.277], [1.658, 6.183, 0.983], [10.289, 9.75, 8.008], [8.142, 9.9, 1.161], [0.949, 3.63, 2.399], [3.852, 7.845, 5.598]]}}, "structure_relaxed_by_dft": {"cubic_cell_side_angstrom": 10.778, "positions_angstrom": {"Al": [[4.66, 9.981, 10.182], [7.63, 6.842, 1.812], [4.74, 7.177, 0.636], [8.847, 4.745, 2.896], [6.476, 1.292, 5.673], [10.601, 1.058, 0.844], [6.104, 6.251, 6.635], [7.719, 4.19, 5.711], [9.627, 9.011, 4.902], [9.309, 1.942, 9.139], [6.258, 3.049, 3.155], [0.315, 7.044, 9.081], [7.754, 0.075, 3.796], [7.451, 9.08, 6.437], [5.722, 4.357, 8.618], [2.427, 9.077, 7.98], [3.19, 6.08, 9.165]], "B": [[2.094, 3.262, 6.721], [7.654, 6.925, 4.317], [5.322, 7.906, 3.278], [5.862, 0.217, 7.88], [6.89, 0.681, 9.82]], "Ca": [[4.243, 10.503, 3.006], [0.959, 0.572, 3.933], [0.643, 5.588, 4.783], [7.384, 8.17, 9.34]], "O": [[3.047, 10.14, 9.32], [6.446, 1.395, 3.778], [10.556, 5.817, 8.003], [5.212, 8.378, 10.257], [2.048, 3.775, 3.636], [2.384, 4.554, 9.223], [8.092, 8.149, 4.895], [3.556, 8.918, 6.681], [6.809, 10.022, 7.857], [7.13, 5.957, 5.172], [6.924, 7.625, 7.273], [2.147, 2.433, 7.794], [7.05, 10.416, 5.339], [6.548, 4.624, 7.098], [9.732, 3.194, 8.044], [4.493, 6.467, 6.055], [4.869, 8.529, 4.437], [3.097, 1.396, 3.993], [0.948, 9.72, 7.39], [4.558, 3.118, 8.875], [6.538, 7.285, 3.221], [4.564, 8.033, 2.168], [7.084, 9.994, 2.442], [0.996, 4.068, 6.475], [2.085, 7.418, 8.622], [3.853, 0.002, 0.753], [9.493, 10.57, 4.103], [0.641, 2.021, 2.19], [3.159, 6.461, 0.252], [7.598, 2.485, 6.015], [0.522, 6.627, 10.749], [8.277, 5.158, 1.264], [7.684, 3.862, 3.793], [6.127, 6.106, 0.894], [4.866, 5.927, 8.782], [9.984, 2.296, 10.672], [8.135, 8.214, 0.853], [6.991, 4.432, 9.802], [9.288, 9.36, 6.633], [7.188, 10.375, 10.641], [9.768, 0.322, 8.614], [1.133, 10.771, 0.376], [9.989, 8.429, 8.951], [9.437, 4.744, 5.895], [1.565, 6.936, 2.396], [7.569, 1.692, 9.394], [3.151, 3.32, 5.868], [1.588, 4.535, 1.224], [5.533, 0.479, 9.297], [2.508, 7.336, 4.722], [0.156, 8.038, 4.318], [4.742, 3.543, 3.812], [8.649, 6.459, 3.321], [2.624, 1.982, 10.26], [2.108, 9.569, 3.252], [10.496, 4.365, 3.04], [6.292, 3.389, 1.446], [9.391, 10.665, 1.35], [5.301, 0.927, 6.913]], "Si": [[10.297, 4.418, 7.259], [6.867, 4.593, 0.573], [2.537, 0.412, 10.589], [2.976, 3.05, 9.076], [1.61, 8.097, 3.56], [3.34, 2.963, 4.298], [1.657, 6.143, 0.959], [10.216, 9.732, 7.968], [8.058, 9.831, 1.161], [0.992, 3.59, 2.391], [3.845, 7.816, 5.559]]}}, "notes_on_the_results": {"known_limit": "Over the 6 cells of amorphous Al₄₆Si₂₉B₁₄Ca₁₁ oxide, 3 of the 32 B atoms have only two neighbours. The learned potential's fast quench often leaves such atoms, so boron's coordination here, and the properties that depend on it, needn't be a real glass's."}, "run_times": ["melt and quench on the learned potential PET-MAD-S 1.6 (with VASP's single points, to correct its pressure), 6 runs (96 to 101 atoms): 4,378 to 6,120 s each on 4 vCPUs (AMD EPYC, Intel Xeon).", "r²SCAN+rVV10 relaxation in VASP, 6 runs (96 to 101 atoms): 286 to 486 s each on 16 vCPUs (AMD EPYC, Intel Xeon).", "r²SCAN response to a field in VASP, 4 runs (96 to 101 atoms): 1,073 to 1,698 s each on 16 vCPUs (AMD EPYC).", "r²SCAN response to a field in VASP (again, by damped steps, as the Born charges had missed their sum rule), 2 runs (96 to 101 atoms): 1,973 to 2,256 s each on 16 vCPUs (AMD EPYC).", "r²SCAN+rVV10 force constants in VASP, 4 runs (96 to 101 atoms): 439 to 798 s each on 16 vCPUs (AMD EPYC).", "r²SCAN+rVV10 elastic constants in VASP, with no result: 1,570 s on 16 vCPUs (AMD EPYC).", "HSE06 levels in VASP, 4 runs (96 to 101 atoms): 103 to 265 s each on 16 vCPUs (AMD EPYC).", "r²SCAN optical spectrum in VASP, 4 runs (96 to 101 atoms): 411 to 645 s each on 16 vCPUs (AMD EPYC, Intel Xeon).", "r²SCAN+rVV10 elastic constants in VASP, 5 runs (96 to 101 atoms): 739 to 1,119 s each on 16 vCPUs (AMD EPYC, Intel Xeon)."]}